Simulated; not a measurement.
{"material": "amorphous Ta₀.₆Y₀.₄O₂.₁ on GaN", "family": "amorphous insulators on GaN and silicon carbide", "design": {"channel": "GaN", "host": "Ta", "guest": "Y", "share": 0.4, "nitrogen": 0}, "what": "one periodic stack of amorphous Ta₀.₆Y₀.₄O₂.₁ and GaN(0001), with two interfaces", "formula": "Ga120Ta19Y13H18N120O76", "method": "Quenched from the melt with the learned potential PET-MAD, and partly relaxed in r²SCAN with the channel's inner planes held. The barriers use this stack's line-up, HSE06 edges for the channel, and dielectric-dependent PBE0 edges for the vibrating glass. The channel is two mirrored halves, whose backs are capped with hydrogen and face each other across a gap.", "check_against_measurements": {"summary": "Barriers for holes were compared with 18 photoemission values from three groups, mostly of simple oxides on GaN. A change of insulator within one group's values was 0.63 eV off, against 1.03 eV for predicting no change, but among the metal oxides alone it was hardly better than predicting no change. Barriers for electrons failed the same check (1.6 eV off, no better than no change), and oxynitrides, the interface's own dipole and the other properties are unchecked.", "properties": {"barrier for holes": {"bar": "missed, with an error in a change of 0.63 eV, where 0.5 was allowed and predicting no change gives 1.03", "least_change_taken_as_resolved": "0.65 eV"}}, "failed": {"barrier for electrons": "an error in a change of 1.63 eV, against a bar of 0.50 and 1.60 for predicting no change"}}, "known_limit": "Against 12 measured cases on GaN and SiC, ten of this method's conduction edges were within about 0.8 eV, as often high as low. MgO's was about 3 eV too low, and that of an oxide of Al and Ti 1.5 eV too high. So a change in the barrier for electrons between insulators was no better than predicting none.", "caveats": ["By our own rule, a cell is partly crystallised if its cations' strongest Bragg peak is over half a perfect crystal's. Glassy ones have 0.15 to 0.4 of it, and some lie between.", "The hybrid's gaps of these glasses can miss those of real films by about 2 eV either way. Silica's is 9.9 eV against a measured 8.9 (Afanas'ev and Stesmans, 2000), and MgO's barriers on GaN are 2.3 eV for holes and 0.1 for electrons, against a measured 1.2 and 2.8 (Supardan and colleagues, 2019)."], "against_photoemission": "This very pair wasn't compared. In the check's Ta₂O₅ on GaN, the insulator's conduction edge over the channel's valence edge is 0.78 eV above one group's measured value, and the barrier for holes is 0.44 eV above one group's measured value. This design may miss by another amount.", "quench_ps": 13.8, "partly_crystallised": false, "strongest_bragg_peak_of_the_cations": 0.289, "barriers_ev": {"electrons": 1.406, "holes": 1.198}, "r2scan_gap_at_one_k_point_ev": 2.344, "largest_force_left_ev_angstrom": 0.098, "structure_from_learned_potential": {"lattice_angstrom": [[9.567, 5.524, 0.0], [-9.567, 5.524, 0.0], [0.0, 0.0, 45.981]], "sites_fractional": [["Ga", 0.9968, 0.4994, 0.6082], ["Ga", 0.163, 0.832, 0.6116], ["Ga", 0.0018, 0.0027, 0.6076], ["Ga", 0.1651, 0.3351, 0.61], ["Ga", 0.3346, 0.6687, 0.6079], ["Ga", 0.328, 0.1652, 0.6084], ["Ga", 0.5001, 0.504, 0.6107], ["Ga", 0.6666, 0.8384, 0.6098], ["Ga", 0.4995, 0.0065, 0.6108], ["Ga", 0.6665, 0.3411, 0.6109], ["Ga", 0.8326, 0.6727, 0.609], ["Ga", 0.8304, 0.1669, 0.6107], ["N", 0.1657, 0.6674, 0.5963], ["N", 0.3293, 0.9973, 0.5968], ["N", 0.1661, 0.1708, 0.5947], ["N", 0.3324, 0.4992, 0.5959], ["N", 0.5009, 0.8407, 0.5961], ["N", 0.4969, 0.335, 0.5967], ["N", 0.6645, 0.6708, 0.5957], ["N", 0.8333, 0.0024, 0.5958], ["N", 0.6662, 0.1738, 0.5967], ["N", 0.8317, 0.504, 0.5958], ["N", 0.0016, 0.8349, 0.5955], ["N", 0.9972, 0.3325, 0.5965], ["Ga", 0.1667, 0.6673, 0.5537], ["Ga", 0.3328, 0.9989, 0.554], ["Ga", 0.1668, 0.1676, 0.553], ["Ga", 0.3335, 0.4992, 0.5536], ["Ga", 0.5008, 0.835, 0.5537], ["Ga", 0.5, 0.334, 0.554], ["Ga", 0.6662, 0.6672, 0.5536], ["Ga", 0.833, 0.0002, 0.5535], ["Ga", 0.6667, 0.1679, 0.5542], ["Ga", 0.8325, 0.5001, 0.5535], ["Ga", 0.0006, 0.8332, 0.5534], ["Ga", 0.9995, 0.3325, 0.5538], ["N", 0.0, 0.5, 0.5398], ["N", 0.1667, 0.8333, 0.5398], ["N", 0.0, 0.0, 0.5398], ["N", 0.1667, 0.3333, 0.5398], ["N", 0.3333, 0.6667, 0.5398], ["N", 0.3333, 0.1667, 0.5398], ["N", 0.5, 0.5, 0.5398], ["N", 0.6667, 0.8333, 0.5398], ["N", 0.5, 0.0, 0.5398], ["N", 0.6667, 0.3333, 0.5398], ["N", 0.8333, 0.6667, 0.5398], ["N", 0.8333, 0.1667, 0.5398], ["Ga", 0.0, 0.5, 0.4972], ["Ga", 0.1667, 0.8333, 0.4972], ["Ga", 0.0, 0.0, 0.4972], ["Ga", 0.1667, 0.3333, 0.4972], ["Ga", 0.3333, 0.6667, 0.4972], ["Ga", 0.3333, 0.1667, 0.4972], ["Ga", 0.5, 0.5, 0.4972], ["Ga", 0.6667, 0.8333, 0.4972], ["Ga", 0.5, 0.0, 0.4972], ["Ga", 0.6667, 0.3333, 0.4972], ["Ga", 0.8333, 0.6667, 0.4972], ["Ga", 0.8333, 0.1667, 0.4972], ["N", 0.1667, 0.6667, 0.4833], ["N", 0.3333, 1.0, 0.4833], ["N", 0.1667, 0.1667, 0.4833], ["N", 0.3333, 0.5, 0.4833], ["N", 0.5, 0.8333, 0.4833], ["N", 0.5, 0.3333, 0.4833], ["N", 0.6667, 0.6667, 0.4833], ["N", 0.8333, 1.0, 0.4833], ["N", 0.6667, 0.1667, 0.4833], ["N", 0.8333, 0.5, 0.4833], ["N", 0.0, 0.8333, 0.4833], ["N", 1.0, 0.3333, 0.4833], ["Ga", 0.1667, 0.6667, 0.4407], ["Ga", 0.3333, 1.0, 0.4407], ["Ga", 0.1667, 0.1667, 0.4407], ["Ga", 0.3333, 0.5, 0.4407], ["Ga", 0.5, 0.8333, 0.4407], ["Ga", 0.5, 0.3333, 0.4407], ["Ga", 0.6667, 0.6667, 0.4407], ["Ga", 0.8333, 1.0, 0.4407], ["Ga", 0.6667, 0.1667, 0.4407], ["Ga", 0.8333, 0.5, 0.4407], ["Ga", 0.0, 0.8333, 0.4407], ["Ga", 1.0, 0.3333, 0.4407], ["N", 0.0, 0.5, 0.4268], ["N", 0.1667, 0.8333, 0.4268], ["N", 0.0, 0.0, 0.4268], ["N", 0.1667, 0.3333, 0.4268], ["N", 0.3333, 0.6667, 0.4268], ["N", 0.3333, 0.1667, 0.4268], ["N", 0.5, 0.5, 0.4268], ["N", 0.6667, 0.8333, 0.4268], ["N", 0.5, 0.0, 0.4268], ["N", 0.6667, 0.3333, 0.4268], ["N", 0.8333, 0.6667, 0.4268], ["N", 0.8333, 0.1667, 0.4268], ["Ga", 0.0, 0.5, 0.3843], ["Ga", 0.1667, 0.8333, 0.3843], ["Ga", 0.0, 0.0, 0.3843], ["Ga", 0.1667, 0.3333, 0.3843], ["Ga", 0.3333, 0.6667, 0.3843], ["Ga", 0.3333, 0.1667, 0.3843], ["Ga", 0.5, 0.5, 0.3843], ["Ga", 0.6667, 0.8333, 0.3843], ["Ga", 0.5, 0.0, 0.3843], ["Ga", 0.6667, 0.3333, 0.3843], ["Ga", 0.8333, 0.6667, 0.3843], ["Ga", 0.8333, 0.1667, 0.3843], ["N", 0.1667, 0.6667, 0.3703], ["N", 0.3333, 1.0, 0.3703], ["N", 0.1667, 0.1667, 0.3703], ["N", 0.3333, 0.5, 0.3703], ["N", 0.5, 0.8333, 0.3703], ["N", 0.5, 0.3333, 0.3703], ["N", 0.6667, 0.6667, 0.3703], ["N", 0.8333, 1.0, 0.3703], ["N", 0.6667, 0.1667, 0.3703], ["N", 0.8333, 0.5, 0.3703], ["N", 0.0, 0.8333, 0.3703], ["N", 1.0, 0.3333, 0.3703], ["H", 0.3333, 1.0, 0.3482], ["H", 0.1667, 0.1667, 0.3482], ["H", 0.3333, 0.5, 0.3482], ["H", 0.5, 0.8333, 0.3482], ["H", 0.6667, 0.6667, 0.3482], ["H", 0.6667, 0.1667, 0.3482], ["H", 0.8333, 0.5, 0.3482], ["H", 0.0, 0.8333, 0.3482], ["H", 1.0, 0.3333, 0.3482], ["Ga", 0.0093, 0.5044, 0.0023], ["Ga", 0.1683, 0.832, 0.0009], ["Ga", 0.0059, 0.0027, 0.997], ["Ga", 0.1721, 0.338, 0.0017], ["Ga", 0.3417, 0.6728, 0.0015], ["Ga", 0.3394, 0.1731, 0.9998], ["Ga", 0.5082, 0.5007, 0.0028], ["Ga", 0.669, 0.8294, 0.0018], ["Ga", 0.5067, 0.0057, 0.998], ["Ga", 0.6784, 0.3379, 0.9994], ["Ga", 0.8387, 0.6702, 0.0013], ["Ga", 0.8392, 0.1663, 0.9965], ["N", 0.1743, 0.6704, 0.0156], ["N", 0.3375, 0.0034, 0.0124], ["N", 0.1711, 0.1691, 0.0136], ["N", 0.3413, 0.5057, 0.0146], ["N", 0.5065, 0.8407, 0.0142], ["N", 0.5082, 0.3327, 0.0145], ["N", 0.6717, 0.6663, 0.0161], ["N", 0.8381, 0.0003, 0.0123], ["N", 0.6745, 0.1684, 0.0129], ["N", 0.8413, 0.5046, 0.0142], ["N", 0.0044, 0.8377, 0.0138], ["N", 0.0024, 0.3324, 0.0138], ["Ga", 0.1677, 0.6674, 0.0573], ["Ga", 0.3346, 0.0008, 0.0557], ["Ga", 0.1669, 0.1661, 0.0561], ["Ga", 0.3344, 0.5011, 0.0569], ["Ga", 0.501, 0.8351, 0.0565], ["Ga", 0.5012, 0.3325, 0.0567], ["Ga", 0.6674, 0.6668, 0.0576], ["Ga", 0.8348, 0.001, 0.0554], ["Ga", 0.6681, 0.1665, 0.0555], ["Ga", 0.8337, 0.5004, 0.0566], ["Ga", 0.0005, 0.8346, 0.0562], ["Ga", 0.9993, 0.3321, 0.0563], ["N", 0.0, 0.5, 0.0704], ["N", 0.1667, 0.8333, 0.0704], ["N", 0.0, 0.0, 0.0704], ["N", 0.1667, 0.3333, 0.0704], ["N", 0.3333, 0.6667, 0.0704], ["N", 0.3333, 0.1667, 0.0704], ["N", 0.5, 0.5, 0.0704], ["N", 0.6667, 0.8333, 0.0704], ["N", 0.5, 0.0, 0.0704], ["N", 0.6667, 0.3333, 0.0704], ["N", 0.8333, 0.6667, 0.0704], ["N", 0.8333, 0.1667, 0.0704], ["Ga", 0.0, 0.5, 0.113], ["Ga", 0.1667, 0.8333, 0.113], ["Ga", 0.0, 0.0, 0.113], ["Ga", 0.1667, 0.3333, 0.113], ["Ga", 0.3333, 0.6667, 0.113], ["Ga", 0.3333, 0.1667, 0.113], ["Ga", 0.5, 0.5, 0.113], ["Ga", 0.6667, 0.8333, 0.113], ["Ga", 0.5, 0.0, 0.113], ["Ga", 0.6667, 0.3333, 0.113], ["Ga", 0.8333, 0.6667, 0.113], ["Ga", 0.8333, 0.1667, 0.113], ["N", 0.1667, 0.6667, 0.1269], ["N", 0.3333, 1.0, 0.1269], ["N", 0.1667, 0.1667, 0.1269], ["N", 0.3333, 0.5, 0.1269], ["N", 0.5, 0.8333, 0.1269], ["N", 0.5, 0.3333, 0.1269], ["N", 0.6667, 0.6667, 0.1269], ["N", 0.8333, 1.0, 0.1269], ["N", 0.6667, 0.1667, 0.1269], ["N", 0.8333, 0.5, 0.1269], ["N", 0.0, 0.8333, 0.1269], ["N", 1.0, 0.3333, 0.1269], ["Ga", 0.1667, 0.6667, 0.1694], ["Ga", 0.3333, 1.0, 0.1694], ["Ga", 0.1667, 0.1667, 0.1694], ["Ga", 0.3333, 0.5, 0.1694], ["Ga", 0.5, 0.8333, 0.1694], ["Ga", 0.5, 0.3333, 0.1694], ["Ga", 0.6667, 0.6667, 0.1694], ["Ga", 0.8333, 1.0, 0.1694], ["Ga", 0.6667, 0.1667, 0.1694], ["Ga", 0.8333, 0.5, 0.1694], ["Ga", 0.0, 0.8333, 0.1694], ["Ga", 1.0, 0.3333, 0.1694], ["N", 0.0, 0.5, 0.1834], ["N", 0.1667, 0.8333, 0.1834], ["N", 0.0, 0.0, 0.1834], ["N", 0.1667, 0.3333, 0.1834], ["N", 0.3333, 0.6667, 0.1834], ["N", 0.3333, 0.1667, 0.1834], ["N", 0.5, 0.5, 0.1834], ["N", 0.6667, 0.8333, 0.1834], ["N", 0.5, 0.0, 0.1834], ["N", 0.6667, 0.3333, 0.1834], ["N", 0.8333, 0.6667, 0.1834], ["N", 0.8333, 0.1667, 0.1834], ["Ga", 0.0, 0.5, 0.2259], ["Ga", 0.1667, 0.8333, 0.2259], ["Ga", 0.0, 0.0, 0.2259], ["Ga", 0.1667, 0.3333, 0.2259], ["Ga", 0.3333, 0.6667, 0.2259], ["Ga", 0.3333, 0.1667, 0.2259], ["Ga", 0.5, 0.5, 0.2259], ["Ga", 0.6667, 0.8333, 0.2259], ["Ga", 0.5, 0.0, 0.2259], ["Ga", 0.6667, 0.3333, 0.2259], ["Ga", 0.8333, 0.6667, 0.2259], ["Ga", 0.8333, 0.1667, 0.2259], ["N", 0.1667, 0.6667, 0.2399], ["N", 0.3333, 1.0, 0.2399], ["N", 0.1667, 0.1667, 0.2399], ["N", 0.3333, 0.5, 0.2399], ["N", 0.5, 0.8333, 0.2399], ["N", 0.5, 0.3333, 0.2399], ["N", 0.6667, 0.6667, 0.2399], ["N", 0.8333, 1.0, 0.2399], ["N", 0.6667, 0.1667, 0.2399], ["N", 0.8333, 0.5, 0.2399], ["N", 0.0, 0.8333, 0.2399], ["N", 1.0, 0.3333, 0.2399], ["H", 0.3333, 1.0, 0.262], ["H", 0.1667, 0.1667, 0.262], ["H", 0.3333, 0.5, 0.262], ["H", 0.5, 0.8333, 0.262], ["H", 0.6667, 0.6667, 0.262], ["H", 0.6667, 0.1667, 0.262], ["H", 0.8333, 0.5, 0.262], ["H", 0.0, 0.8333, 0.262], ["H", 1.0, 0.3333, 0.262], ["O", 0.3493, 0.9057, 0.8193], ["O", 0.7235, 0.8128, 0.914], ["Y", 0.5379, 0.8614, 0.9327], ["Y", 0.182, 0.9841, 0.9321], ["Ta", 0.6871, 0.5343, 0.6764], ["Ta", 0.9256, 0.6724, 0.8862], ["O", 0.8624, 0.174, 0.9563], ["Ta", 0.5632, 0.1172, 0.745], ["O", 0.4112, 0.1118, 0.7225], ["O", 0.0953, 0.8088, 0.8597], ["O", 0.5042, 0.3168, 0.8509], ["Ta", 0.2205, 0.519, 0.7279], ["O", 0.8226, 0.7592, 0.8578], ["O", 0.8705, 0.5444, 0.8553], ["O", 0.0101, 0.8794, 0.9012], ["O", 0.8322, 0.6858, 0.6487], ["O", 0.2543, 0.6379, 0.8587], ["O", 0.9098, 0.0095, 0.8711], ["O", 0.772, 0.9899, 0.702], ["O", 0.0092, 0.6009, 0.9111], ["Y", 0.8622, 0.8796, 0.6788], ["O", 0.3517, 0.1971, 0.9584], ["O", 0.1595, 0.8668, 0.7666], ["O", 0.5015, 0.8386, 0.6918], ["O", 0.7222, 0.1046, 0.7624], ["O", 0.4343, 0.7477, 0.797], ["O", 0.8781, 0.6077, 0.6956], ["O", 0.2917, 0.8316, 0.914], ["O", 0.5124, 0.0354, 0.651], ["O", 0.3623, 0.6618, 0.6466], ["Ta", 0.0945, 0.9895, 0.7767], ["O", 0.3156, 0.4043, 0.8708], ["O", 0.1974, 0.109, 0.8556], ["Ta", 0.1883, 0.6709, 0.9377], ["O", 0.811, 0.672, 0.9617], ["O", 0.3451, 0.7059, 0.9614], ["Ta", 0.6966, 0.8465, 0.8706], ["O", 0.5566, 0.6424, 0.8643], ["O", 0.6559, 0.3753, 0.6508], ["O", 0.666, 0.8499, 0.6507], ["O", 0.0665, 0.3463, 0.7312], ["O", 0.1385, 0.7957, 0.6522], ["O", 0.4559, 0.5674, 0.9206], ["Ta", 0.0369, 0.6349, 0.6746], ["Y", 0.0525, 0.4937, 0.8369], ["Y", 0.9036, 0.123, 0.7358], ["O", 0.2241, 0.5502, 0.9128], ["O", 0.5773, 0.2678, 0.7643], ["O", 0.6315, 0.7778, 0.9632], ["O", 0.3156, 0.2637, 0.6978], ["O", 0.946, 0.9702, 0.7557], ["O", 0.3488, 0.475, 0.7541], ["O", 0.0168, 0.9453, 0.8142], ["O", 0.6873, 0.9027, 0.8336], ["O", 0.4433, 0.9576, 0.7667], ["Ta", 0.3619, 0.5865, 0.8822], ["O", 0.0255, 0.0123, 0.9573], ["O", 0.8639, 0.2813, 0.8404], ["Y", 0.5367, 0.2044, 0.9321], ["O", 0.2476, 0.6471, 0.7573], ["O", 0.7989, 0.136, 0.6499], ["Ta", 0.6672, 0.6466, 0.9376], ["O", 0.1586, 0.3156, 0.6502], ["Y", 0.9359, 0.0815, 0.9203], ["Ta", 0.2621, 0.7894, 0.7864], ["Y", 0.5844, 0.9874, 0.8077], ["Ta", 0.3433, 0.3659, 0.9374], ["Y", 0.415, 0.3052, 0.7416], ["O", 0.7471, 0.5908, 0.9056], ["O", 0.7077, 0.3411, 0.9598], ["Ta", 0.1691, 0.1773, 0.6712], ["O", 0.531, 0.536, 0.651], ["O", 0.3563, 0.5415, 0.6999], ["Ta", 0.0267, 0.9421, 0.8559], ["O", 0.4779, 0.3476, 0.9101], ["O", 0.1068, 0.6524, 0.8047], ["O", 0.7128, 0.015, 0.8963], ["O", 0.2044, 0.2119, 0.9137], ["O", 0.5173, 0.0204, 0.9572], ["O", 0.0206, 0.01, 0.6471], ["O", 0.3044, 0.1456, 0.6484], ["Y", 0.3498, 0.8954, 0.8673], ["O", 0.2132, 0.3645, 0.9625], ["Y", 0.4806, 0.1949, 0.6791], ["Ta", 0.4894, 0.6785, 0.6747], ["O", 0.3624, 0.085, 0.8949], ["Ta", 0.3594, 0.2492, 0.8766], ["Y", 0.6506, 0.5348, 0.8426], ["O", 0.6624, 0.6819, 0.6938], ["Y", 0.8873, 0.3658, 0.933], ["O", 0.0349, 0.0789, 0.7003], ["O", 0.522, 0.4817, 0.9625], ["O", 0.5182, 0.5292, 0.8061], ["O", 0.5891, 0.4022, 0.7051], ["O", 0.934, 0.2617, 0.8978], ["O", 0.983, 0.4934, 0.6486], ["Ta", 0.654, 0.0187, 0.6757], ["O", 0.1545, 0.811, 0.9609], ["O", 0.5814, 0.0678, 0.8528], ["O", 0.2343, 0.1678, 0.7707], ["O", 0.7061, 0.2821, 0.8991], ["Ta", 0.7596, 0.1867, 0.873], ["O", 0.6463, 0.1453, 0.7035], ["O", 0.4904, 0.8001, 0.8852], ["Ta", 0.3758, 0.5555, 0.7926], ["O", 0.0457, 0.5205, 0.9628], ["O", 0.2105, 0.4559, 0.8117], ["O", 0.1481, 0.6082, 0.7014]]}, "structure_after_r2scan": {"lattice_angstrom": [[9.567, 5.524, 0.0], [-9.567, 5.524, 0.0], [0.0, 0.0, 45.981]], "sites_fractional": [["Ga", 0.996, 0.497, 0.6086], ["Ga", 0.1618, 0.829, 0.612], ["Ga", 0.0003, 0.0, 0.6078], ["Ga", 0.1641, 0.3327, 0.6103], ["Ga", 0.3337, 0.6663, 0.6082], ["Ga", 0.3266, 0.1625, 0.6085], ["Ga", 0.4991, 0.5012, 0.6108], ["Ga", 0.6652, 0.8353, 0.6099], ["Ga", 0.4983, 0.0034, 0.6108], ["Ga", 0.6651, 0.3383, 0.611], ["Ga", 0.8313, 0.67, 0.6095], ["Ga", 0.8291, 0.1643, 0.6109], ["N", 0.1648, 0.6651, 0.5965], ["N", 0.3281, 0.9948, 0.5969], ["N", 0.1649, 0.1684, 0.5948], ["N", 0.3315, 0.4968, 0.596], ["N", 0.5, 0.838, 0.5961], ["N", 0.4957, 0.3324, 0.5968], ["N", 0.6635, 0.6682, 0.5958], ["N", 0.8319, 1.0, 0.5959], ["N", 0.6651, 0.1714, 0.5968], ["N", 0.831, 0.5017, 0.5961], ["N", 0.0007, 0.8324, 0.5957], ["N", 0.9964, 0.3303, 0.5967], ["Ga", 0.1665, 0.6671, 0.5539], ["Ga", 0.3325, 0.9985, 0.5541], ["Ga", 0.1666, 0.1674, 0.5531], ["Ga", 0.3333, 0.4989, 0.5538], ["Ga", 0.5007, 0.8347, 0.5538], ["Ga", 0.4998, 0.3337, 0.5541], ["Ga", 0.6661, 0.667, 0.5537], ["Ga", 0.8329, 0.0, 0.5537], ["Ga", 0.6666, 0.1676, 0.5543], ["Ga", 0.8325, 0.5001, 0.5537], ["Ga", 0.0005, 0.8329, 0.5536], ["Ga", 0.9995, 0.3323, 0.5539], ["N", 0.0, 0.5, 0.5398], ["N", 0.1667, 0.8333, 0.5398], ["N", 0.0, 0.0, 0.5398], ["N", 0.1667, 0.3333, 0.5398], ["N", 0.3333, 0.6667, 0.5398], ["N", 0.3333, 0.1667, 0.5398], ["N", 0.5, 0.5, 0.5398], ["N", 0.6667, 0.8333, 0.5398], ["N", 0.5, 0.0, 0.5398], ["N", 0.6667, 0.3333, 0.5398], ["N", 0.8333, 0.6667, 0.5398], ["N", 0.8333, 0.1667, 0.5398], ["Ga", 0.0, 0.5, 0.4972], ["Ga", 0.1667, 0.8333, 0.4972], ["Ga", 0.0, 0.0, 0.4972], ["Ga", 0.1667, 0.3333, 0.4972], ["Ga", 0.3333, 0.6667, 0.4972], ["Ga", 0.3333, 0.1667, 0.4972], ["Ga", 0.5, 0.5, 0.4972], ["Ga", 0.6667, 0.8333, 0.4972], ["Ga", 0.5, 0.0, 0.4972], ["Ga", 0.6667, 0.3333, 0.4972], ["Ga", 0.8333, 0.6667, 0.4972], ["Ga", 0.8333, 0.1667, 0.4972], ["N", 0.1667, 0.6667, 0.4833], ["N", 0.3333, 1.0, 0.4833], ["N", 0.1667, 0.1667, 0.4833], ["N", 0.3333, 0.5, 0.4833], ["N", 0.5, 0.8333, 0.4833], ["N", 0.5, 0.3333, 0.4833], ["N", 0.6667, 0.6667, 0.4833], ["N", 0.8333, 1.0, 0.4833], ["N", 0.6667, 0.1667, 0.4833], ["N", 0.8333, 0.5, 0.4833], ["N", 0.0, 0.8333, 0.4833], ["N", 1.0, 0.3333, 0.4833], ["Ga", 0.1667, 0.6667, 0.4407], ["Ga", 0.3333, 1.0, 0.4407], ["Ga", 0.1667, 0.1667, 0.4407], ["Ga", 0.3333, 0.5, 0.4407], ["Ga", 0.5, 0.8333, 0.4407], ["Ga", 0.5, 0.3333, 0.4407], ["Ga", 0.6667, 0.6667, 0.4407], ["Ga", 0.8333, 1.0, 0.4407], ["Ga", 0.6667, 0.1667, 0.4407], ["Ga", 0.8333, 0.5, 0.4407], ["Ga", 0.0, 0.8333, 0.4407], ["Ga", 1.0, 0.3333, 0.4407], ["N", 0.0, 0.5, 0.4268], ["N", 0.1667, 0.8333, 0.4268], ["N", 0.0, 0.0, 0.4268], ["N", 0.1667, 0.3333, 0.4268], ["N", 0.3333, 0.6667, 0.4268], ["N", 0.3333, 0.1667, 0.4268], ["N", 0.5, 0.5, 0.4268], ["N", 0.6667, 0.8333, 0.4268], ["N", 0.5, 0.0, 0.4268], ["N", 0.6667, 0.3333, 0.4268], ["N", 0.8333, 0.6667, 0.4268], ["N", 0.8333, 0.1667, 0.4268], ["Ga", 0.0, 0.5, 0.3843], ["Ga", 0.1667, 0.8333, 0.3843], ["Ga", 0.0, 0.0, 0.3843], ["Ga", 0.1667, 0.3333, 0.3843], ["Ga", 0.3333, 0.6667, 0.3843], ["Ga", 0.3333, 0.1667, 0.3843], ["Ga", 0.5, 0.5, 0.3843], ["Ga", 0.6667, 0.8333, 0.3843], ["Ga", 0.5, 0.0, 0.3843], ["Ga", 0.6667, 0.3333, 0.3843], ["Ga", 0.8333, 0.6667, 0.3843], ["Ga", 0.8333, 0.1667, 0.3843], ["N", 0.1667, 0.6667, 0.3703], ["N", 0.3333, 1.0, 0.3703], ["N", 0.1667, 0.1667, 0.3703], ["N", 0.3333, 0.5, 0.3703], ["N", 0.5, 0.8333, 0.3703], ["N", 0.5, 0.3333, 0.3703], ["N", 0.6667, 0.6667, 0.3703], ["N", 0.8333, 1.0, 0.3703], ["N", 0.6667, 0.1667, 0.3703], ["N", 0.8333, 0.5, 0.3703], ["N", 0.0, 0.8333, 0.3703], ["N", 1.0, 0.3333, 0.3703], ["H", 0.3333, 1.0, 0.3482], ["H", 0.1667, 0.1667, 0.3482], ["H", 0.3333, 0.5, 0.3482], ["H", 0.5, 0.8333, 0.3482], ["H", 0.6667, 0.6667, 0.3482], ["H", 0.6667, 0.1667, 0.3482], ["H", 0.8333, 0.5, 0.3482], ["H", 0.0, 0.8333, 0.3482], ["H", 1.0, 0.3333, 0.3482], ["Ga", 0.0056, 0.5018, 0.0023], ["Ga", 0.1649, 0.8296, 0.0007], ["Ga", 0.0017, 0.0005, 0.9971], ["Ga", 0.1688, 0.3358, 0.0021], ["Ga", 0.3379, 0.6706, 0.0015], ["Ga", 0.3353, 0.1704, 0.9998], ["Ga", 0.5041, 0.4981, 0.0026], ["Ga", 0.6648, 0.8266, 0.0015], ["Ga", 0.5038, 0.0036, 0.9981], ["Ga", 0.6743, 0.3352, 0.9992], ["Ga", 0.8347, 0.6679, 0.001], ["Ga", 0.836, 0.1644, 0.9965], ["N", 0.1708, 0.6682, 0.0155], ["N", 0.3343, 0.0011, 0.0124], ["N", 0.1676, 0.1666, 0.0137], ["N", 0.3384, 0.5038, 0.0146], ["N", 0.5031, 0.8385, 0.0142], ["N", 0.5047, 0.3306, 0.0144], ["N", 0.668, 0.664, 0.016], ["N", 0.8342, 0.9978, 0.0122], ["N", 0.6717, 0.1667, 0.013], ["N", 0.8378, 0.5025, 0.014], ["N", 0.001, 0.8354, 0.0137], ["N", 0.9995, 0.3306, 0.0139], ["Ga", 0.1672, 0.6672, 0.0572], ["Ga", 0.334, 0.0003, 0.0556], ["Ga", 0.1664, 0.1657, 0.0561], ["Ga", 0.3341, 0.5009, 0.0569], ["Ga", 0.5006, 0.8349, 0.0564], ["Ga", 0.5008, 0.3323, 0.0566], ["Ga", 0.6671, 0.6666, 0.0574], ["Ga", 0.8342, 0.0006, 0.0553], ["Ga", 0.6677, 0.1664, 0.0555], ["Ga", 0.8333, 0.5002, 0.0565], ["Ga", 1.0, 0.8342, 0.0561], ["Ga", 0.9989, 0.3319, 0.0564], ["N", 0.0, 0.5, 0.0704], ["N", 0.1667, 0.8333, 0.0704], ["N", 0.0, 0.0, 0.0704], ["N", 0.1667, 0.3333, 0.0704], ["N", 0.3333, 0.6667, 0.0704], ["N", 0.3333, 0.1667, 0.0704], ["N", 0.5, 0.5, 0.0704], ["N", 0.6667, 0.8333, 0.0704], ["N", 0.5, 0.0, 0.0704], ["N", 0.6667, 0.3333, 0.0704], ["N", 0.8333, 0.6667, 0.0704], ["N", 0.8333, 0.1667, 0.0704], ["Ga", 0.0, 0.5, 0.113], ["Ga", 0.1667, 0.8333, 0.113], ["Ga", 0.0, 0.0, 0.113], ["Ga", 0.1667, 0.3333, 0.113], ["Ga", 0.3333, 0.6667, 0.113], ["Ga", 0.3333, 0.1667, 0.113], ["Ga", 0.5, 0.5, 0.113], ["Ga", 0.6667, 0.8333, 0.113], ["Ga", 0.5, 0.0, 0.113], ["Ga", 0.6667, 0.3333, 0.113], ["Ga", 0.8333, 0.6667, 0.113], ["Ga", 0.8333, 0.1667, 0.113], ["N", 0.1667, 0.6667, 0.1269], ["N", 0.3333, 1.0, 0.1269], ["N", 0.1667, 0.1667, 0.1269], ["N", 0.3333, 0.5, 0.1269], ["N", 0.5, 0.8333, 0.1269], ["N", 0.5, 0.3333, 0.1269], ["N", 0.6667, 0.6667, 0.1269], ["N", 0.8333, 1.0, 0.1269], ["N", 0.6667, 0.1667, 0.1269], ["N", 0.8333, 0.5, 0.1269], ["N", 0.0, 0.8333, 0.1269], ["N", 1.0, 0.3333, 0.1269], ["Ga", 0.1667, 0.6667, 0.1694], ["Ga", 0.3333, 1.0, 0.1694], ["Ga", 0.1667, 0.1667, 0.1694], ["Ga", 0.3333, 0.5, 0.1694], ["Ga", 0.5, 0.8333, 0.1694], ["Ga", 0.5, 0.3333, 0.1694], ["Ga", 0.6667, 0.6667, 0.1694], ["Ga", 0.8333, 1.0, 0.1694], ["Ga", 0.6667, 0.1667, 0.1694], ["Ga", 0.8333, 0.5, 0.1694], ["Ga", 0.0, 0.8333, 0.1694], ["Ga", 1.0, 0.3333, 0.1694], ["N", 0.0, 0.5, 0.1834], ["N", 0.1667, 0.8333, 0.1834], ["N", 0.0, 0.0, 0.1834], ["N", 0.1667, 0.3333, 0.1834], ["N", 0.3333, 0.6667, 0.1834], ["N", 0.3333, 0.1667, 0.1834], ["N", 0.5, 0.5, 0.1834], ["N", 0.6667, 0.8333, 0.1834], ["N", 0.5, 0.0, 0.1834], ["N", 0.6667, 0.3333, 0.1834], ["N", 0.8333, 0.6667, 0.1834], ["N", 0.8333, 0.1667, 0.1834], ["Ga", 0.0, 0.5, 0.2259], ["Ga", 0.1667, 0.8333, 0.2259], ["Ga", 0.0, 0.0, 0.2259], ["Ga", 0.1667, 0.3333, 0.2259], ["Ga", 0.3333, 0.6667, 0.2259], ["Ga", 0.3333, 0.1667, 0.2259], ["Ga", 0.5, 0.5, 0.2259], ["Ga", 0.6667, 0.8333, 0.2259], ["Ga", 0.5, 0.0, 0.2259], ["Ga", 0.6667, 0.3333, 0.2259], ["Ga", 0.8333, 0.6667, 0.2259], ["Ga", 0.8333, 0.1667, 0.2259], ["N", 0.1667, 0.6667, 0.2399], ["N", 0.3333, 1.0, 0.2399], ["N", 0.1667, 0.1667, 0.2399], ["N", 0.3333, 0.5, 0.2399], ["N", 0.5, 0.8333, 0.2399], ["N", 0.5, 0.3333, 0.2399], ["N", 0.6667, 0.6667, 0.2399], ["N", 0.8333, 1.0, 0.2399], ["N", 0.6667, 0.1667, 0.2399], ["N", 0.8333, 0.5, 0.2399], ["N", 0.0, 0.8333, 0.2399], ["N", 1.0, 0.3333, 0.2399], ["H", 0.3333, 1.0, 0.262], ["H", 0.1667, 0.1667, 0.262], ["H", 0.3333, 0.5, 0.262], ["H", 0.5, 0.8333, 0.262], ["H", 0.6667, 0.6667, 0.262], ["H", 0.6667, 0.1667, 0.262], ["H", 0.8333, 0.5, 0.262], ["H", 0.0, 0.8333, 0.262], ["H", 1.0, 0.3333, 0.262], ["O", 0.3342, 0.8966, 0.8186], ["O", 0.7105, 0.805, 0.9137], ["Y", 0.5242, 0.8527, 0.9323], ["Y", 0.1695, 0.9777, 0.9317], ["Ta", 0.6829, 0.526, 0.6769], ["Ta", 0.9125, 0.663, 0.8861], ["O", 0.856, 0.1709, 0.9563], ["Ta", 0.5516, 0.1007, 0.7446], ["O", 0.4007, 0.0967, 0.722], ["O", 0.084, 0.8008, 0.8596], ["O", 0.4911, 0.3104, 0.8504], ["Ta", 0.2116, 0.5045, 0.7276], ["O", 0.8097, 0.7489, 0.8575], ["O", 0.859, 0.5349, 0.8553], ["O", 0.9977, 0.8686, 0.9009], ["O", 0.8286, 0.6803, 0.6491], ["O", 0.2393, 0.6265, 0.8589], ["O", 0.8968, 0.9975, 0.8713], ["O", 0.7691, 0.9833, 0.7019], ["O", 0.9995, 0.5955, 0.9113], ["Y", 0.8593, 0.872, 0.6793], ["O", 0.3425, 0.1903, 0.9585], ["O", 0.1471, 0.8481, 0.7658], ["O", 0.5002, 0.8313, 0.6926], ["O", 0.711, 0.0895, 0.7623], ["O", 0.4186, 0.7349, 0.7988], ["O", 0.872, 0.5962, 0.6957], ["O", 0.2884, 0.8249, 0.9142], ["O", 0.5077, 0.0267, 0.6511], ["O", 0.3593, 0.6577, 0.6468], ["Ta", 0.0795, 0.9694, 0.7754], ["O", 0.3014, 0.3936, 0.8719], ["O", 0.1828, 0.0998, 0.8558], ["Ta", 0.1783, 0.6642, 0.9376], ["O", 0.8005, 0.6662, 0.9618], ["O", 0.3346, 0.6997, 0.9616], ["Ta", 0.6841, 0.8364, 0.8704], ["O", 0.5444, 0.6317, 0.8637], ["O", 0.651, 0.3679, 0.6509], ["O", 0.6623, 0.8443, 0.6508], ["O", 0.0565, 0.3325, 0.73], ["O", 0.1346, 0.7894, 0.6525], ["O", 0.4461, 0.5597, 0.9202], ["Ta", 0.0341, 0.6289, 0.675], ["Y", 0.0389, 0.4787, 0.8366], ["Y", 0.8963, 0.1098, 0.7366], ["O", 0.2149, 0.543, 0.9132], ["O", 0.563, 0.2485, 0.7646], ["O", 0.621, 0.772, 0.9632], ["O", 0.3102, 0.2539, 0.6979], ["O", 0.9298, 0.9463, 0.7543], ["O", 0.3339, 0.4539, 0.7536], ["O", 0.0075, 0.9344, 0.8134], ["O", 0.6772, 0.8971, 0.8336], ["O", 0.432, 0.9392, 0.7658], ["Ta", 0.3509, 0.5785, 0.8818], ["O", 0.0154, 0.0063, 0.9573], ["O", 0.8482, 0.2685, 0.8398], ["Y", 0.5257, 0.1965, 0.932], ["O", 0.2409, 0.624, 0.7593], ["O", 0.7956, 0.1319, 0.65], ["Ta", 0.6561, 0.6399, 0.9376], ["O", 0.1556, 0.3108, 0.6505], ["Y", 0.9244, 0.0743, 0.9201], ["Ta", 0.2505, 0.7745, 0.7867], ["Y", 0.5709, 0.9758, 0.8075], ["Ta", 0.3325, 0.359, 0.937], ["Y", 0.403, 0.2888, 0.7421], ["O", 0.736, 0.5831, 0.906], ["O", 0.6976, 0.3341, 0.9596], ["Ta", 0.1641, 0.1703, 0.6711], ["O", 0.5274, 0.5301, 0.6511], ["O", 0.3512, 0.534, 0.6999], ["Ta", 0.0137, 0.9312, 0.8552], ["O", 0.4655, 0.3382, 0.9099], ["O", 0.0941, 0.6386, 0.8049], ["O", 0.6995, 0.0066, 0.8958], ["O", 0.1921, 0.2026, 0.914], ["O", 0.511, 0.0146, 0.9574], ["O", 0.0155, 0.0044, 0.6473], ["O", 0.2998, 0.139, 0.6484], ["Y", 0.3363, 0.8861, 0.867], ["O", 0.2062, 0.3582, 0.963], ["Y", 0.4748, 0.1863, 0.6792], ["Ta", 0.4853, 0.6714, 0.675], ["O", 0.3498, 0.0764, 0.895], ["Ta", 0.3469, 0.2401, 0.8763], ["Y", 0.6388, 0.527, 0.8409], ["O", 0.6581, 0.6746, 0.694], ["Y", 0.8767, 0.3592, 0.9326], ["O", 0.0318, 0.0695, 0.7005], ["O", 0.5122, 0.4752, 0.9624], ["O", 0.5021, 0.5187, 0.8049], ["O", 0.5826, 0.3929, 0.7053], ["O", 0.9204, 0.253, 0.8972], ["O", 0.9816, 0.4883, 0.6489], ["Ta", 0.651, 0.0116, 0.6754], ["O", 0.1467, 0.8064, 0.9608], ["O", 0.5657, 0.0571, 0.8527], ["O", 0.2174, 0.1485, 0.7696], ["O", 0.6929, 0.2726, 0.8988], ["Ta", 0.7445, 0.1763, 0.8727], ["O", 0.6387, 0.1349, 0.7035], ["O", 0.4794, 0.7904, 0.8846], ["Ta", 0.3578, 0.5426, 0.7915], ["O", 0.0356, 0.5136, 0.9626], ["O", 0.1972, 0.4401, 0.8119], ["O", 0.1426, 0.6025, 0.7027]]}, "definitions": "The barrier for holes is the channel's valence edge less the insulator's, and that for electrons is the insulator's conduction edge less the channel's. By our own rule, the glass's valence edge passes over one filled level for every 20 anions, which in oxides usually puts it 0.2 to 0.7 eV under the highest, and with nitrogen can put it further. Its conduction edge passes over up to as many empty levels that are spread over fewer than ten atoms.", "run_times": ["r²SCAN and HSE06 on the channel's crystal (4 atoms): 11 s on 16 vCPUs (Intel Xeon).", "melt, quench and vibrations of the glass with PET-MAD, 6 runs (99 atoms): 1,060 to 2,200 s each on 4 vCPUs (AMD EPYC, Intel Xeon).", "r²SCAN relaxation of the glass in the DFT code, 6 runs (99 atoms): 220 to 513 s each on 16 vCPUs (AMD EPYC, Intel Xeon).", "levels of the glass in the DFT code, once with HSE06 and twice with dielectric-dependent PBE0, 6 runs (99 atoms): 176 to 459 s each on 16 vCPUs (AMD EPYC, Intel Xeon).", "melt and quench of the insulator on the channel with PET-MAD, 10 runs (276 atoms): 1,304 to 1,687 s each on 16 vCPUs (AMD EPYC).", "r²SCAN relaxation of the stack in the DFT code, 10 runs (366 atoms): 372 to 1,172 s each on 16 vCPUs (AMD EPYC, Intel Xeon)."]}